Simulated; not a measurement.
{"formula": "KMgIrCl6", "space_group": "P-31c", "property": "electric field gradients and quadrupole couplings", "method": {"name": "r²SCAN+rVV10", "program": "dft", "known_error": "These runs use's own PAW data, which differ from the ground state's."}, "notes": ["The gradients are for atoms at rest. Vzz is the tensor's principal value of largest size. A coupling is the size of eQVzz/h, for the isotope's tabulated quadrupole moment Q (Stone, IAEA, INDC(NDS)-0833, 2021).", "Spin–orbit coupling is left out, which can move the gradients at and beside Ir. In our tests it moved some heavy elements' by next to nothing, and Bi's in Bi₂Se₃ by over half.", "The remaining notes are on the crystal's structure and ground state.", "In our tests on compounds of Rh, Ir, Pd, Pt or Au with oxygen or a halogen, the gap in r²SCAN+rVV10 was typically 30 to 50% narrower than HSE06's, which may itself be too wide.", "With spin–orbit coupling a gap in r²SCAN+rVV10 is usually too narrow, so it needn't be nearer the real one than the gap without."], "values": {"sites": {"K": {"Vzz_1e21_V_per_m2": -1.52, "asymmetry": 0.0, "isotope": "39K", "quadrupole_coupling_size_MHz": 2.21, "highest_NQR_line_MHz": 1.11}, "Mg": {"Vzz_1e21_V_per_m2": 0.34, "asymmetry": 0.0, "isotope": "25Mg", "quadrupole_coupling_size_MHz": 1.62, "highest_NQR_line_MHz": 0.486}, "Ir": {"Vzz_1e21_V_per_m2": 0.99, "asymmetry": 0.0, "Vzz_axis": "along c", "isotope": "191Ir", "quadrupole_coupling_size_MHz": 19.6, "highest_NQR_line_MHz": 9.78}, "Cl": {"Vzz_1e21_V_per_m2": 17.9, "asymmetry": 0.5, "isotope": "35Cl", "quadrupole_coupling_size_MHz": 35.4, "highest_NQR_line_MHz": 18.4}}}, "structure": {"cell": {"a": 6.256, "c": 13.751}, "sites": [["K", "2b", 0, 0, 0], ["Mg", "2c", "1/3", "2/3", 0.25], ["Ir", "2d", "2/3", "1/3", 0.25], ["Cl", "12i", 0.0166, 0.37, 0.651]], "relaxed_in": "r²SCAN+rVV10", "starting_structure": "a calculated one from the Alexandria database"}, "ground_state": {"method": "r²SCAN+rVV10", "program": "dft", "energy_above_hull_meV_per_atom": 26, "magnetic_order": "none"}, "notes_on_the_results": {"notes": ["By Löwdin's projections in the DFT code, Ir's d orbitals hold 7.65 electrons, and dxy + dx²−y² − (dxz + dyz)/2 − dz² is +0.03, with z along the axis of Vzz. These counts move charge from anions to cations, so they compare only between sites with like neighbours, and to about 0.03 electron. A positive imbalance makes Vzz more positive, but uneven p orbitals, which aren't counted, often outweigh it.", "The gradient at Ir is less sure than the known error says."]}, "run_times": {"this_property": ["r²SCAN+rVV10 single point with electric field gradients (18 atoms, 108 k-points): 28 s on 4 vCPUs (Intel Xeon).", "r²SCAN+rVV10 single point (18 atoms, 108 k-points): 6 s on 16 vCPUs (AMD EPYC).", "Together these used 3.5 vCPU-minutes."]}}